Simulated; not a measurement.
{"formula": "C26H28CoF2N4O10", "space_group": "P-1", "property": "Bader charges", "method": {"name": "r²SCAN+rVV10, with Bader's analysis of the density", "program": "our DFT code", "known_error": "In our tests on over 100 crystals, our DFT code's and VASP's mean charges of an element differed by 0.01 e in the median, and by about 0.3 e at most, in perchlorates, where our DFT code's match a calculation with all the electrons."}, "notes": ["Sites are numbered by element in the order of the structure's list, and are given only where an element's atoms differ by 0.05 e or more.", "A Bader charge is not an oxidation state: in a salt it's usually smaller, and in an alloy it also counts how the atoms share the space.", "Our own script averages the atoms' charges, and gives any maximum of the density on a bond between two like atoms of a non-metal or metalloid to those atoms.", "The remaining notes are on the crystal's structure and ground state.", "Without a U, the gap in r²SCAN+rVV10 of a compound with moments on an open d shell can be several times too narrow.", "r²SCAN+rVV10 can choose the wrong magnetic order, or give one to a crystal that really has none."], "caution": "The crystal's structure or ground state is in some doubt; see the notes after the results.", "structure": {"cell": {"a": 7.164, "b": 7.157, "c": 14.401, "alpha": 81.41, "beta": 77.01, "gamma": 63.77}, "sites": [["N", "2i", 0.0585, 0.9406, 0.1411], ["N", "2i", 0.4489, 0.9439, 0.6278], ["H", "2i", 0.0324, 0.3395, 0.9369], ["H", "2i", 0.1366, 0.9198, 0.4003], ["H", "2i", 0.1371, 0.5846, 0.8614], ["H", "2i", 0.1495, 0.5085, 0.5241], ["H", "2i", 0.1876, 0.2624, 0.0071], ["H", "2i", 0.2445, 0.0235, 0.8029], ["H", "2i", 0.3013, 0.6174, 0.9982], ["H", "2i", 0.3688, 0.898, 0.0972], ["H", "2i", 0.4333, 0.8826, 0.2613], ["H", "2i", 0.4034, 0.7281, 0.9077], ["H", "2i", 0.4595, 0.5336, 0.7426], ["H", "2i", 0.4699, 0.4939, 0.5741], ["H", "2i", 0.4276, 0.0746, 0.428], ["H", "2i", 0.484, 0.8634, 0.6905], ["Co", "1a", 0, 0, 0], ["C", "2i", 0.0281, 0.4462, 0.3343], ["C", "2i", 0.0393, 0.425, 0.2383], ["C", "2i", 0.0765, 0.048, 0.6907], ["C", "2i", 0.1175, 0.9235, 0.3273], ["C", "2i", 0.0982, 0.0417, 0.7848], ["C", "2i", 0.1421, 0.5644, 0.7877], ["C", "2i", 0.1507, 0.5256, 0.5973], ["C", "2i", 0.233, 0.3863, 0.1638], ["C", "2i", 0.2452, 0.9131, 0.159], ["C", "2i", 0.253, 0.0278, 0.6086], ["C", "2i", 0.2804, 0.9039, 0.2506], ["C", "2i", 0.323, 0.5367, 0.7209], ["C", "2i", 0.3272, 0.5167, 0.6259], ["O", "2i", 0.1446, 0.2113, 0.96], ["O", "2i", 0.2036, 0.4447, 0.0781], ["O", "2i", 0.2121, 0.0911, 0.5274], ["O", "2i", 0.285, 0.7498, 0.9631], ["O", "2i", 0.4124, 0.2957, 0.1867], ["F", "2i", 0.1948, 0.4467, 0.3627]], "relaxed_in": "r²SCAN+rVV10", "starting_structure": "a measured one from the Crystallography Open Database"}, "values": {"mean_charges_e": {"N": -1.34, "H": 0.3, "Co": 1.43, "C": 0.36, "O": -1.26, "F": -0.69}, "charges_of_unlike_sites_e": {"H1": 0.63, "H2": 0.13, "H3": 0.07, "H4": 0.11, "H5": 0.62, "H6": 0.1, "H7": 0.63, "H8": 0.09, "H9": 0.09, "H10": 0.65, "H11": 0.1, "H12": 0.05, "H13": 0.51, "H14": 0.48, "C1": 0.48, "C2": 0.0, "C3": -0.01, "C4": -0.01, "C5": 0.54, "C6": -0.03, "C7": 0.02, "C8": 1.72, "C9": 0.51, "C10": 1.57, "C11": 0.0, "C12": -0.03, "C13": -0.03}, "mean_basin_volumes_Å3": {"N": 14.4, "H": 4.4, "Co": 9.2, "C": 9.4, "O": 17.0, "F": 14.5}}, "ground_state": {"method": "r²SCAN+rVV10", "program": "our DFT code", "energy_above_hull_meV_per_atom": 189, "magnetic_order": "ferromagnetic", "kind_of_order_is_decided_in_this_method": false}, "notes_on_the_results": {"notes": ["The remaining notes are on the crystal's structure and ground state.", "Its volume ends 6% smaller than in the measured structure from which it began. The calculation leaves out thermal and zero-point expansion.", "The magnetic order is undecided, since the lowest states are too close to rank with confidence. The spins lie 7.2 Å or more apart and hardly couple, so they would be paramagnetic at all but the lowest temperatures."]}, "run_times": {"this_property": ["Our DFT code, r²SCAN+rVV10 single point with Bader charges (71 atoms, 72 k-points, spin-polarised): 2.5 min on 16 vCPUs (AMD EPYC)."]}}